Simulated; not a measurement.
{"formula": "TiZn2Si", "space_group": "P4/mmm", "property": "optical response and colour of a metal", "method": {"name": "r²SCAN", "program": "dft", "known_error": "In our tests on 21 metals, its reflectance near 633 nm missed the measured one by 4 percentage points in the median, but by 19 to 28 in copper, TiN and AuAl₂, and in an earlier test by 38 in VN."}, "notes": ["The spectrum is that of independent particles, without local fields or spin–orbit coupling. The free electrons' damping isn't calculated, but taken as 0.1 eV. The transitions between bands are smeared by 0.1 eV, and their lifetimes, which would smooth peaks and dips, are left out.", "A reflectance is a flat surface's at normal incidence, and the colour is that of its mirror reflection in daylight. They and ε are means over polarisations. The film is free-standing and has that mean ε, and the sunlight is AM1.5G. The sphere is far smaller than the wavelength, and a value for a range is a mean over photon energy.", "The lowest plasmon is taken as the first energy at which ε₁ rises through zero with an ε₂ under 2, or under 5 if that zero is sharp. The strongest peak of energy loss can lie far higher. Over 8 eV ε₁ often grazes zero, so the plasmon can be many eV wide, and another zero could have counted. Its energy hasn't been tested against measurement."], "values": {"unscreened_plasma_energy_of_free_electrons_eV": 5.23, "least_unscreened_plasma_energy_over_polarisations_eV": 4.49, "polarisation_of_plasmon_and_onset": "across c", "lowest_plasmon_eV": 16.34, "interband_onset_eV": null, "reflectance_percent": {"450 nm": 50, "550 nm": 50, "633 nm": 49, "650 nm": 49}, "permittivity_at_633_nm": {"ε1": 10, "ε2": 19}, "interband_ε2": {"0.5 eV": 22, "0.75 eV": 21, "1 eV": 15, "1.25 eV": 13, "1.5 eV": 15, "2 eV": 19, "3 eV": 17, "5 eV": 15}, "colour_CIELAB": {"L*": 76, "a*": -1, "b*": 1, "C*": 1}, "sunlight_absorbed_by_an_opaque_piece_percent": 47, "daylight_through_a_10_nm_film_percent": 21, "width_of_hyperbolic_range_eV": 0.0, "absorption_of_a_small_sphere_in_water_um2_per_um3": {"400 to 700 nm": 12, "700 to 1350 nm": 6.5}, "mean_interband_ε2_from_800_to_2500_nm": 17}, "structure": {"cell": {"a": 3.76, "c": 3.966}, "sites": [["Ti", "1a", 0, 0, 0], ["Zn", "2e", 0, 0.5, 0.5], ["Si", "1c", 0.5, 0.5, 0]], "relaxed_in": "r²SCAN", "starting_structure": "a calculated one from the Alexandria database"}, "ground_state": {"method": "r²SCAN", "program": "dft", "energy_above_hull_meV_per_atom": 67, "magnetic_order": "none"}, "notes_on_the_results": {"notes": ["The free electrons' plasma energy is 5.23 eV (5.6 across c and 4.5 along c). The plasmon is given for light polarised across c, where the crystal conducts best. That polarisation's ε₁ first rises through zero at 1.32 eV, but with an ε₂ of 17 that is too damped to count as a plasmon. The lowest zero that is sharp, or has little loss, is the plasmon at 16.34 eV.", "Up to 8 eV, the mean ε₂ of the transitions between bands has local peaks of 21 at 2.2 eV and 17 at 5.4 eV. For light polarised across c, the ε₂ of the transitions between bands is already over 1 at 0.3 eV, the lowest energy that is looked at, so no onset is given. A clear window, in which it stays under 1 just above the plasmon, is looked for only where the plasmon lies under 5 eV.", "At 633 nm, depending on the polarisation, it reflects 48% across c and 52% along c, a contrast of 4 points.", "Between 0.5 and 5 eV, a small sphere of it in water absorbs with its most prominent peak at 1.22 eV, where its cross-section for each volume is 7.2 μm² per μm³ and ε is −3.9 + 17i for the polarisation that absorbs most. By 5 eV that cross-section has risen further, to 33. The sphere's plasmon needs ε₁ near −3.5 and a small ε₂.", "From 3.17 eV to 4.01 eV, ε₁ is negative for one polarisation and positive for another, and that is the widest of several such stretches. But to count as hyperbolic it has to be larger in size than ε₂ in both, and no such range is 0.05 eV wide. Within that stretch it comes nearest at 3.28 eV, where ε is 1.7 + 13i across c and −1.8 + 19i along c."]}, "run_times": {"this_property": ["r²SCAN single point with independent-particle optics (4 atoms, 1,008 k-points, 252-point k-mesh for the optics, 45 bands, k·p interpolation between the k-points): 24 s on 4 vCPUs (AMD EPYC)."]}}